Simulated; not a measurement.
{"formula": "LiZrCoSn", "space_group": "F-43m", "property": "band gap", "method": {"name": "HSE06, without phonons or spin–orbit coupling, but for the values that name the coupling", "program": "dft", "known_error": "In our tests on eight compounds of Cr, Fe, Co or Ni without moments, HSE06's gap was always wider than the measured one, by 0.5 to 2.3 eV, about as much as it lay above plain r²SCAN's."}, "notes": ["HSE06's band edges were sought on its k-mesh, at points where the ground state's bands lie at or near their edges, and where its own levels pointed to a narrower gap. So a place that symmetry doesn't fix is usually taken from those bands, and is only rough.", "The change that spin–orbit coupling makes to the gap is from HSE06 made self-consistent with it.", "Coordinates of k are in the reciprocal axes of the conventional cell."], "structure": {"cell": {"a": 6.263}, "sites": [["Li", "4a", 0, 0, 0], ["Zr", "4c", 0.25, 0.25, 0.25], ["Co", "4b", 0.5, 0.5, 0.5], ["Sn", "4d", 0.75, 0.75, 0.75]], "relaxed_in": "r²SCAN", "starting_structure": "a calculated one from the Open Quantum Materials Database"}, "values": {"band_gap_eV": 1.51, "gap_type": "indirect", "valence_top_at": "L", "conduction_bottom_at": "X", "least_direct_gap_eV": 2.19, "least_direct_gap_at": "near k = (0.33, 0.33, 0)", "band_gap_with_spin_orbit_eV": 1.5, "least_direct_gap_with_spin_orbit_eV": 2.14}, "ground_state": {"method": "r²SCAN", "program": "dft", "energy_above_hull_meV_per_atom": 0, "band_gap_eV": 1.13, "band_gap_with_spin_orbit_eV": 1.13, "magnetic_order": "none"}, "run_times": {"this_property": ["HSE06 single point with band energies, 2 runs (4 atoms): 6 s (4×4×4 k-mesh, bands at 1 k-point) and 15 s (6×6×6 k-mesh, bands at 2 k-points) on 16 vCPUs.", "HSE06+SOC single point with band energies (4 atoms, 4×4×4 k-mesh, bands at 1 k-point): 17 s on 16 vCPUs (AMD EPYC).", "Together these used 10 vCPU-minutes."]}}